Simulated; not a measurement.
{"formula": "KAg3S2", "space_group": "Fd-3m", "property": "phonon spectrum", "method": {"name": "harmonic phonons by finite displacements in r²SCAN", "program": "Our DFT code for the forces and phonopy 4.13 for the interpolation, with our own scripts for the force constants and sums", "known_error": "In our tests of r²SCAN, 11 of 136 crystals with a measured structure had an imaginary mode, and in 7 crystals whose lowest mode was at 20i to 73i cm⁻¹, VASP's lay within 9 cm⁻¹ of it."}, "notes": ["The force constants are from frozen waves at 3 distinct wavevectors, on a superlattice that is at least 18 Å across.", "The LO–TO splitting is from Born charges and ε∞ found by perturbation theory in our DFT code with r²SCAN.", "The optical frequencies at Γ are without the shift of the longitudinal modes.", "The zone's boundary is listed only where a wave doubles the cell.", "The dispersion's lines are in the reciprocal axes of the conventional cell, and run from Γ up to the wave that doubles the primitive cell. A point with * is interpolated, which is least sure for the lowest branches, and can make a real mode imaginary. At ζ = 0 the longitudinal modes have their shift for that direction. A mode with * that lies below the lowest calculated one may be the interpolation's own error.", "A negative frequency is an imaginary one.", "The remaining notes are on the crystal's structure and ground state.", "r²SCAN puts Cu's and Ag's filled d levels too high, so such a compound's gap is typically 0.6 to 1.1 eV too narrow, and can close."], "caution": "Some of these results are doubtful; see the notes after them.", "structure": {"origin_choice": 2, "cell": {"a": 13.109}, "sites": [["K", "16c", 0, 0, 0], ["Ag", "48f", 0.4634, 0.125, 0.125], ["S", "32e", 0.2448, 0.2448, 0.2448]], "relaxed_in": "r²SCAN", "starting_structure": "a calculated one from the Materials Project"}, "values": {"has_imaginary_modes": true, "most_imaginary_frequency_cm-1": -19, "most_imaginary_at": "Γ", "highest_frequency_cm-1": 318, "optical_frequencies_at_gamma_cm-1": [-19, -19, -19, 19, 19, 19, 23, 23, 23, 42, 42, 58, 58, 60, 60, 60, 62, 62, 62, 62, 62, 62, 76, 76, 76, 86, 86, 86, 87, 87, 87, 100, 100, 100, 103, 107, 124, 124, 124, 129, 129, 132, 142, 142, 142, 165, 165, 199, 199, 199, 217, 217, 232, 232, 232, 234, 234, 234, 242, 242, 242, 298, 301, 308, 308, 308, 308, 308, 308], "highest_longitudinal_frequency_at_gamma_cm-1": 318, "frequencies_at_zone_boundary_cm-1": {"X": [-18, -18, -5, -5, -5, -5, 17, 17, 25, 25, 32, 32, 47, 47, 49, 49, 54, 54, 62, 62, 67, 67, 71, 71, 72, 72, 75, 75, 83, 83, 83, 83, 90, 90, 107, 107, 112, 112, 115, 115, 125, 125, 125, 125, 135, 135, 136, 136, 189, 189, 203, 203, 206, 206, 219, 219, 222, 222, 240, 240, 243, 243, 244, 244, 298, 298, 308, 308, 309, 309, 316, 316], "L": [-18, -15, -15, -7, -7, 4, 4, 18, 26, 28, 28, 30, 50, 50, 50, 50, 52, 52, 56, 65, 65, 68, 71, 71, 71, 71, 72, 73, 80, 85, 85, 86, 86, 92, 103, 106, 106, 107, 113, 124, 124, 124, 127, 132, 132, 136, 136, 137, 184, 184, 198, 198, 205, 205, 222, 227, 227, 232, 238, 239, 241, 241, 244, 244, 298, 298, 308, 308, 308, 308, 312, 318]}, "dispersion_cm-1": {"(ζ, 0, 0)": {"ζ = 0": [-19, -19, -19, 0, 0, 0, 19, 19, 19, 23, 23, 23, 42, 42, 58, 58, 60, 60, 62, 62, 62, 62, 62, 62, 63, 76, 76, 76, 86, 86, 87, 87, 87, 87, 100, 100, 101, 103, 107, 124, 124, 124, 129, 129, 132, 142, 142, 151, 165, 165, 199, 199, 217, 217, 218, 232, 232, 232, 234, 234, 234, 242, 242, 242, 299, 301, 308, 308, 308, 308, 308, 318], "ζ = 1/2*": [-17, -16, -16, -6, -6, 13, 14, 14, 16, 28, 28, 30, 44, 50, 53, 53, 53, 54, 64, 64, 64, 65, 65, 66, 71, 74, 74, 74, 84, 84, 84, 88, 88, 89, 98, 106, 107, 108, 108, 124, 124, 124, 128, 129, 132, 139, 139, 142, 172, 182, 200, 200, 207, 212, 218, 227, 227, 230, 237, 237, 239, 243, 243, 243, 298, 299, 308, 308, 309, 309, 312, 317], "ζ = 1": [-18, -18, -5, -5, -5, -5, 17, 17, 25, 25, 32, 32, 47, 47, 49, 49, 54, 54, 62, 62, 67, 67, 71, 71, 72, 72, 75, 75, 83, 83, 83, 83, 90, 90, 107, 107, 112, 112, 115, 115, 125, 125, 125, 125, 135, 135, 136, 136, 189, 189, 203, 203, 206, 206, 219, 219, 222, 222, 240, 240, 243, 243, 244, 244, 298, 298, 308, 308, 309, 309, 316, 316]}, "(ζ, ζ, 0)": {"ζ = 0": [-19, -19, -19, 0, 0, 0, 19, 19, 19, 23, 23, 23, 42, 42, 58, 58, 60, 60, 62, 62, 62, 62, 62, 62, 63, 76, 76, 76, 86, 86, 87, 87, 87, 87, 100, 100, 101, 103, 107, 124, 124, 124, 129, 129, 132, 142, 142, 151, 165, 165, 199, 199, 217, 217, 218, 232, 232, 232, 234, 234, 234, 242, 242, 242, 299, 301, 308, 308, 308, 308, 308, 318], "ζ = 1/2*": [-19, -15, -9, -7, 2, 8, 8, 18, 20, 28, 29, 30, 48, 50, 50, 52, 53, 54, 60, 62, 66, 68, 68, 69, 71, 71, 72, 75, 80, 83, 85, 87, 88, 91, 105, 105, 106, 107, 111, 124, 124, 126, 127, 129, 134, 135, 138, 139, 182, 184, 199, 202, 205, 207, 220, 225, 226, 227, 239, 239, 241, 241, 243, 246, 298, 298, 308, 309, 309, 309, 313, 318], "ζ = 2/3*": [-20, -16, -15, 5, 5, 10, 16, 18, 20, 26, 31, 32, 47, 49, 51, 53, 53, 54, 61, 63, 67, 67, 69, 71, 71, 71, 72, 75, 79, 83, 84, 88, 88, 92, 106, 106, 108, 110, 112, 121, 124, 125, 128, 131, 131, 135, 136, 137, 188, 191, 197, 202, 204, 207, 219, 222, 222, 225, 240, 242, 242, 242, 243, 246, 298, 298, 308, 309, 309, 309, 314, 317], "ζ = 1": [-18, -18, -5, -5, -5, -5, 17, 17, 25, 25, 32, 32, 47, 47, 49, 49, 54, 54, 62, 62, 67, 67, 71, 71, 72, 72, 75, 75, 83, 83, 83, 83, 90, 90, 107, 107, 112, 112, 115, 115, 125, 125, 125, 125, 135, 135, 136, 136, 189, 189, 203, 203, 206, 206, 219, 219, 222, 222, 240, 240, 243, 243, 244, 244, 298, 298, 308, 308, 309, 309, 316, 316]}, "(ζ, ζ, ζ)": {"ζ = 0": [-19, -19, -19, 0, 0, 0, 19, 19, 19, 23, 23, 23, 42, 42, 58, 58, 60, 60, 62, 62, 62, 62, 62, 62, 63, 76, 76, 76, 86, 86, 87, 87, 87, 87, 100, 100, 101, 103, 107, 124, 124, 124, 129, 129, 132, 142, 142, 151, 165, 165, 199, 199, 217, 217, 218, 232, 232, 232, 234, 234, 234, 242, 242, 242, 299, 301, 308, 308, 308, 308, 308, 318], "ζ = 1/4*": [-18, -16, -16, 8, 8, 13, 13, 18, 18, 22, 22, 30, 46, 46, 54, 54, 55, 55, 58, 63, 63, 66, 66, 67, 67, 74, 74, 75, 82, 85, 85, 87, 87, 89, 102, 103, 103, 106, 109, 124, 124, 124, 130, 130, 130, 139, 139, 144, 174, 174, 198, 198, 212, 212, 220, 229, 229, 232, 236, 238, 238, 241, 243, 243, 299, 299, 308, 308, 308, 308, 311, 318], "ζ = 1/2": [-18, -15, -15, -7, -7, 4, 4, 18, 26, 28, 28, 30, 50, 50, 50, 50, 52, 52, 56, 65, 65, 68, 71, 71, 71, 71, 72, 73, 80, 85, 85, 86, 86, 92, 103, 106, 106, 107, 113, 124, 124, 124, 127, 132, 132, 136, 136, 137, 184, 184, 198, 198, 205, 205, 222, 227, 227, 232, 238, 239, 241, 241, 244, 244, 298, 298, 308, 308, 308, 308, 312, 318]}}, "density_of_states": {"bin_width_cm-1": 20, "percent_of_modes": [7, 5, 9, 14, 8, 7, 12, 0, 1, 4, 5, 7, 6, 0, 3, 8], "percent_imaginary": 5.4}, "mean_frequency_cm-1": null, "zero_point_energy_meV_per_atom": null, "vibrational_entropy_J_per_K_mol_atoms": null, "isochoric_heat_capacity_J_per_K_mol_atoms": null}, "ground_state": {"method": "r²SCAN", "program": "our DFT code", "energy_above_hull_meV_per_atom": 17, "magnetic_order": "none"}, "notes_on_the_results": {"notes": ["There are imaginary modes at 3 of the 3 wavevectors that were calculated. The lowest calculated mode is 19i cm⁻¹ at Γ. It has 96% of its kinetic energy on Ag. Ag moves furthest. So the crystal would probably distort at 0 K, unless zero-point motion prevents it. Heat can make such a structure stable, which harmonic phonons can't show.", "The sums over the modes don't count as values, since they need every mode to be real. With every imaginary mode, which is 5.4% of all, taken as a real one of the same size, the sums over the zone give a mean frequency of 131 cm⁻¹, a zero-point energy of 24.3 meV per atom, and at 298 K an entropy of 46.3 and a heat capacity of 23.8 J/(K·mol of atoms). The lowest gap in the spectrum runs from 32 to 42 cm⁻¹."]}, "run_times": {"this_property": ["Our DFT code, r²SCAN single point (24 atoms, 4×4×4 k-mesh): 26 s on 4 vCPUs (AMD EPYC).", "Our DFT code, r²SCAN single point, 21 runs: from 22 s (24 atoms, 4×4×4 k-mesh) to 2.2 min (48 atoms, 32 k-points) on 16 vCPUs (AMD EPYC), summing to 25 min.", "Our DFT code, r²SCAN DFPT permittivity and Born charges with their ground state (24 atoms, 3×3×3 k-mesh, further k-points of its own for the field's response): 27 s on 16 vCPUs (AMD EPYC).", "phonopy, phonon spectrum and thermal properties from given force constants (24 atoms): 3 s on 4 vCPUs (AMD EPYC).", "phonopy, phonon density of states from given force constants (24 atoms): 2 s on 4 vCPUs (AMD EPYC).", "phonopy, phonon dispersion from given force constants (24 atoms): 2 s on 4 vCPUs (AMD EPYC).", "Together these used 6.7 vCPU-hours."]}}